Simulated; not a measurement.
{"series": "Wet etching by H₃PO₄, with 3 further water molecules: Si–OSiH₃, with OH or OSiH₃ on the centre", "what_changes": "the number of OSiH₃ groups on the centre", "about": "These values are gathered from the members' own records, and the series may have further members that aren't given here. A pair of members is compared in the methods that have both. The methods disagree on it if two put it in opposite orders, each by more than any stated margin, and it's otherwise too close to tell if one is within that margin. Signs are counted likewise. A percentage is null where the mean size is within the margin. Agreement between methods doesn't show that they're right.", "quantities": [{"quantity": "the free-energy barrier at 25 °C, in kJ/mol, as the largest rise from the separate reactants, their complex or an intermediate", "methods_and_checks": ["Each cluster is a free molecule, whose name gives the bond that breaks after a dash, or as atoms 1 and 2 of its SMILES, and one step's rate isn't a film's etch rate. The functionals' values are def2-TZVPD single points by PySCF 2.15.1, in SMD water unless another continuum is named, on B3LYP-D4's structures, which a learned potential proposed, and with B3LYP-D4's vibrations. Any CCSD(T) is Psi4 1.11's DLPNO, with MP2's correction to the basis limit and ωB97M-V's solvation. The separate reactants are the cluster alone, and the etchant with its waters, each at 1 mol/L but for water, which is pure. Every method's barrier is along the path whose top is the lowest found by ωB97M-V, though it may start from a minimum beside that path, and every method's highest free energy is on that same path, which needn't be the lowest by the other methods. These calculations missed their check against measurements. ωB97M-V's barriers are 13 kJ/mol (17%) off on average for molecules in water, and order 49 of 53 clearly different pairs rightly, but its differences are about as far off as the measured ones are large. Against films' etch rates it's 27 kJ/mol (30%) off for Si, Ge and their compounds, and 44 (54%) too low for metals' oxides. It orders only 24 of 35 clear pairs of films rightly, and wrongly makes nitride faster than silica in dilute HF, and Ge slower than Si in H₂O₂."], "members": [{"member": "Si(OH)₃–OSiH₃", "note": "Associative.", "ωB97M-V": 69.3, "PBE0-D3(BJ)": 68.3, "r²SCAN-D4": 65.6, "LC-ωPBE-D3(BJ)": 70.4, "CCSD(T)": 77.3, "ωB97M-V in C-PCM": 70.9}, {"member": "Si(OSiH₃)(OH)₂–OSiH₃", "note": "Associative.", "ωB97M-V": 69.4, "PBE0-D3(BJ)": 63.9, "r²SCAN-D4": 61.3, "LC-ωPBE-D3(BJ)": 64.3, "ωB97M-V in C-PCM": 69.9}, {"member": "Si(OSiH₃)₂(OH)–OSiH₃", "note": "Associative.", "ωB97M-V": 74.6, "PBE0-D3(BJ)": 75.9, "r²SCAN-D4": 74.3, "LC-ωPBE-D3(BJ)": 75.0, "ωB97M-V in C-PCM": 75.4}, {"member": "Si(OSiH₃)₃–OSiH₃", "note": "Associative.", "ωB97M-V": 76.4, "PBE0-D3(BJ)": 77.6, "r²SCAN-D4": 76.7, "LC-ωPBE-D3(BJ)": 75.1, "ωB97M-V in C-PCM": 76.2}], "agreement": {"margin": 4.0, "all methods": {"on_each_member's_sign": {"agree": 4, "disagree": 0}, "on_each_pair's_order": {"agree": 4, "disagree": 0, "too_close_to_tell": 2}}, "PBE0-D3(BJ) against ωB97M-V": {"on_each_member's_sign": {"agree": 4, "disagree": 0}, "on_each_pair's_order": {"agree": 4, "disagree": 0, "too_close_to_tell": 2}, "mean_difference": -1.0, "mean_absolute_difference_as_percent_of_the_mean_size": 3.1, "mean_absolute_difference_in_changes_between_members_as_percent_of_their_mean_size": 85.3}, "r²SCAN-D4 against ωB97M-V": {"on_each_member's_sign": {"agree": 4, "disagree": 0}, "on_each_pair's_order": {"agree": 4, "disagree": 0, "too_close_to_tell": 2}, "mean_difference": -2.95, "mean_absolute_difference_as_percent_of_the_mean_size": 4.3, "mean_absolute_difference_in_changes_between_members_as_percent_of_their_mean_size": 107.9}, "LC-ωPBE-D3(BJ) against ωB97M-V": {"on_each_member's_sign": {"agree": 4, "disagree": 0}, "on_each_pair's_order": {"agree": 4, "disagree": 0, "too_close_to_tell": 2}, "mean_difference": -1.23, "mean_absolute_difference_as_percent_of_the_mean_size": 2.7, "mean_absolute_difference_in_changes_between_members_as_percent_of_their_mean_size": 76.6}, "ωB97M-V in C-PCM against ωB97M-V": {"on_each_member's_sign": {"agree": 4, "disagree": 0}, "on_each_pair's_order": {"agree": 4, "disagree": 0, "too_close_to_tell": 2}, "mean_difference": 0.675, "mean_absolute_difference_as_percent_of_the_mean_size": 1.1, "mean_absolute_difference_in_changes_between_members_as_percent_of_their_mean_size": 21.5}}}, {"quantity": "the path's highest free energy above the separate reactants at 25 °C, in kJ/mol", "methods_and_checks": ["Each cluster is a free molecule, whose name gives the bond that breaks after a dash, or as atoms 1 and 2 of its SMILES, and one step's rate isn't a film's etch rate. The functionals' values are def2-TZVPD single points by PySCF 2.15.1, in SMD water unless another continuum is named, on B3LYP-D4's structures, which a learned potential proposed, and with B3LYP-D4's vibrations. Any CCSD(T) is Psi4 1.11's DLPNO, with MP2's correction to the basis limit and ωB97M-V's solvation. The separate reactants are the cluster alone, and the etchant with its waters, each at 1 mol/L but for water, which is pure. Every method's barrier is along the path whose top is the lowest found by ωB97M-V, though it may start from a minimum beside that path, and every method's highest free energy is on that same path, which needn't be the lowest by the other methods. These calculations missed their check against measurements. ωB97M-V's barriers are 13 kJ/mol (17%) off on average for molecules in water, and order 49 of 53 clearly different pairs rightly, but its differences are about as far off as the measured ones are large. Against films' etch rates it's 27 kJ/mol (30%) off for Si, Ge and their compounds, and 44 (54%) too low for metals' oxides. It orders only 24 of 35 clear pairs of films rightly, and wrongly makes nitride faster than silica in dilute HF, and Ge slower than Si in H₂O₂."], "members": [{"member": "Si(OH)₃–OSiH₃", "ωB97M-V": 69.3, "PBE0-D3(BJ)": 68.3, "r²SCAN-D4": 65.6, "LC-ωPBE-D3(BJ)": 70.4, "CCSD(T)": 77.3, "ωB97M-V in C-PCM": 70.9}, {"member": "Si(OSiH₃)(OH)₂–OSiH₃", "ωB97M-V": 69.4, "PBE0-D3(BJ)": 63.9, "r²SCAN-D4": 61.3, "LC-ωPBE-D3(BJ)": 64.3, "ωB97M-V in C-PCM": 69.9}, {"member": "Si(OSiH₃)₂(OH)–OSiH₃", "ωB97M-V": 74.6, "PBE0-D3(BJ)": 75.9, "r²SCAN-D4": 74.3, "LC-ωPBE-D3(BJ)": 75.0, "ωB97M-V in C-PCM": 75.4}, {"member": "Si(OSiH₃)₃–OSiH₃", "ωB97M-V": 76.4, "PBE0-D3(BJ)": 77.6, "r²SCAN-D4": 76.7, "LC-ωPBE-D3(BJ)": 75.1, "ωB97M-V in C-PCM": 76.2}], "agreement": {"margin": 4.0, "all methods": {"on_each_member's_sign": {"agree": 4, "disagree": 0}, "on_each_pair's_order": {"agree": 4, "disagree": 0, "too_close_to_tell": 2}}, "PBE0-D3(BJ) against ωB97M-V": {"on_each_member's_sign": {"agree": 4, "disagree": 0}, "on_each_pair's_order": {"agree": 4, "disagree": 0, "too_close_to_tell": 2}, "mean_difference": -1.0, "mean_absolute_difference_as_percent_of_the_mean_size": 3.1, "mean_absolute_difference_in_changes_between_members_as_percent_of_their_mean_size": 85.3}, "r²SCAN-D4 against ωB97M-V": {"on_each_member's_sign": {"agree": 4, "disagree": 0}, "on_each_pair's_order": {"agree": 4, "disagree": 0, "too_close_to_tell": 2}, "mean_difference": -2.95, "mean_absolute_difference_as_percent_of_the_mean_size": 4.3, "mean_absolute_difference_in_changes_between_members_as_percent_of_their_mean_size": 107.9}, "LC-ωPBE-D3(BJ) against ωB97M-V": {"on_each_member's_sign": {"agree": 4, "disagree": 0}, "on_each_pair's_order": {"agree": 4, "disagree": 0, "too_close_to_tell": 2}, "mean_difference": -1.23, "mean_absolute_difference_as_percent_of_the_mean_size": 2.7, "mean_absolute_difference_in_changes_between_members_as_percent_of_their_mean_size": 76.6}, "ωB97M-V in C-PCM against ωB97M-V": {"on_each_member's_sign": {"agree": 4, "disagree": 0}, "on_each_pair's_order": {"agree": 4, "disagree": 0, "too_close_to_tell": 2}, "mean_difference": 0.675, "mean_absolute_difference_as_percent_of_the_mean_size": 1.1, "mean_absolute_difference_in_changes_between_members_as_percent_of_their_mean_size": 21.5}}}, {"quantity": "the free energy of the whole reaction with the neutral reagent, between separate molecules with no explicit water at 25 °C, in kJ/mol", "methods_and_checks": ["Each cluster is a free molecule, whose name gives the bond that breaks after a dash, or as atoms 1 and 2 of its SMILES, and one step's rate isn't a film's etch rate. The functionals' values are def2-TZVPD single points by PySCF 2.15.1, in SMD water unless another continuum is named, on B3LYP-D4's structures, which a learned potential proposed, and with B3LYP-D4's vibrations. Any CCSD(T) is Psi4 1.11's DLPNO, with MP2's correction to the basis limit and ωB97M-V's solvation. The separate reactants are the cluster alone, and the etchant with its waters, each at 1 mol/L but for water, which is pure.", "Against eight measured equilibria, ωB97M-V's net reactions are 28 kJ/mol (109%) too favourable for the four in which HF replaces a borate's OH, and 6 (47%) off on average for the rest."], "members": [{"member": "Si(OH)₃–OSiH₃", "ωB97M-V": 12.1, "PBE0-D3(BJ)": 12.0, "r²SCAN-D4": 12.3, "LC-ωPBE-D3(BJ)": 12.2, "CCSD(T)": 12.9, "ωB97M-V in C-PCM": 11.0}, {"member": "Si(OSiH₃)(OH)₂–OSiH₃", "ωB97M-V": 14.0, "PBE0-D3(BJ)": 14.1, "r²SCAN-D4": 15.2, "LC-ωPBE-D3(BJ)": 12.8, "CCSD(T)": 15.6, "ωB97M-V in C-PCM": 17.2}, {"member": "Si(OSiH₃)₂(OH)–OSiH₃", "ωB97M-V": 7.9, "PBE0-D3(BJ)": 8.6, "r²SCAN-D4": 9.6, "LC-ωPBE-D3(BJ)": 6.5, "CCSD(T)": 9.9, "ωB97M-V in C-PCM": 12.2}, {"member": "Si(OSiH₃)₃–OSiH₃", "ωB97M-V": 14.3, "PBE0-D3(BJ)": 15.1, "r²SCAN-D4": 16.3, "LC-ωPBE-D3(BJ)": 13.0, "CCSD(T)": 16.2, "ωB97M-V in C-PCM": 19.3}], "agreement": {"margin": 4.0, "all methods": {"on_each_member's_sign": {"agree": 4, "disagree": 0}, "on_each_pair's_order": {"agree": 2, "disagree": 0, "too_close_to_tell": 4}}, "PBE0-D3(BJ) against ωB97M-V": {"on_each_member's_sign": {"agree": 4, "disagree": 0}, "on_each_pair's_order": {"agree": 2, "disagree": 0, "too_close_to_tell": 4}, "mean_difference": 0.375, "mean_absolute_difference_as_percent_of_the_mean_size": 3.5, "mean_absolute_difference_in_changes_between_members_as_percent_of_their_mean_size": null}, "r²SCAN-D4 against ωB97M-V": {"on_each_member's_sign": {"agree": 4, "disagree": 0}, "on_each_pair's_order": {"agree": 2, "disagree": 0, "too_close_to_tell": 4}, "mean_difference": 1.27, "mean_absolute_difference_as_percent_of_the_mean_size": 10.6, "mean_absolute_difference_in_changes_between_members_as_percent_of_their_mean_size": null}, "LC-ωPBE-D3(BJ) against ωB97M-V": {"on_each_member's_sign": {"agree": 4, "disagree": 0}, "on_each_pair's_order": {"agree": 3, "disagree": 0, "too_close_to_tell": 3}, "mean_difference": -0.95, "mean_absolute_difference_as_percent_of_the_mean_size": 8.3, "mean_absolute_difference_in_changes_between_members_as_percent_of_their_mean_size": null}, "CCSD(T) against ωB97M-V": {"on_each_member's_sign": {"agree": 4, "disagree": 0}, "on_each_pair's_order": {"agree": 2, "disagree": 0, "too_close_to_tell": 4}, "mean_difference": 1.57, "mean_absolute_difference_as_percent_of_the_mean_size": 13.0, "mean_absolute_difference_in_changes_between_members_as_percent_of_their_mean_size": null}, "ωB97M-V in C-PCM against ωB97M-V": {"on_each_member's_sign": {"agree": 4, "disagree": 0}, "on_each_pair's_order": {"agree": 2, "disagree": 0, "too_close_to_tell": 4}, "mean_difference": 2.85, "mean_absolute_difference_as_percent_of_the_mean_size": 28.2, "mean_absolute_difference_in_changes_between_members_as_percent_of_their_mean_size": null}}}]}